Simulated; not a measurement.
{"film": "NiSi", "face": "NiSi(111)", "precursor": "Ni(CH2CHCH2)Cp", "co_reactants": ["SiH3Cl"], "abbreviations": {"CpH": "cyclopentadiene, C5H6", "Cp": "cyclopentadienyl, C5H5"}, "about": "A calculated cycle of thermal atomic layer deposition (ALD), in growth on one face of the film itself, so it says nothing of nucleation on another material. Its values are calculated, and use a measurement only where they say so. The precursor and the process may never have been tried, and volatility wasn't calculated. * marks an adsorbed species, (g) a gas and (s) a solid. Formulas show which atoms are joined, and no multiple bonds.", "caveat": "In rev-vdW-DF2's tests of this slab with Cl, CO and an adatom, a finer k-mesh than the energies' moved an energy of adsorption by up to 0.01 eV (0.8%), a wider cell (where the site was the same) by 0.009 eV (0.7%), and more held layers by 0.03 eV (2.3%), where the percentages are of those energies' mean size.", "series": ["Thermal ALD on NiSi(111) with SiH3Cl, in which the metal's precursor changes", "Thermal ALD on NiSi(111) from Ni(CH2CHCH2)Cp, in which the co-reactant changes", "Thermal ALD from Ni(CH2CHCH2)Cp and SiH3Cl, in which the film or its face changes"], "conditions": "Ni(CH2CHCH2)Cp at 10 Pa for 2 s, then SiH3Cl at 100 Pa for 10 s, each followed by 5 s in vacuum.", "method": {"slab": "The slab was cut from the crystal at rev-vdW-DF2's lattice (a = 5.156, b = 3.364, c = 5.600 Å), and is 8.2 Å thick, with its lowest 57% of atoms held and Ni and Si outermost. In rev-vdW-DF2 it had the lowest surface energy, by only 1 to 3%, of 39 endings of 9 low-index faces that aren't polar, each in its smallest cell, at chemical potentials midway between those of the film's equilibria with its two neighbouring solids.", "dft": "Plane-wave PAW DFT in our DFT code. Each adsorbed fragment and each step was calculated alone on a slab about 11 to 14 Å wide. Learned potentials proposed poses and paths, and rev-vdW-DF2 gave the structures and the adsorbates' harmonic vibrations. r²SCAN+rVV10, optB88-vdW and RPBE are single points on those. optB88-vdW is close kin to rev-vdW-DF2, so their agreement shows little. RPBE has no dispersion, and can leave a molecule unbound on those structures, which acts as a false barrier to its landing, so its kinetics means little for bulky precursors.", "network": "The steps were listed by rule: the loss of each ligand, the scissions of small fragments, chosen transfers of H and of ligands, and the ways to volatile products. A step outside that list may be faster. A metal complex or silane that any of our cycles doses is taken only in the pose in which it lands, even where a step makes it on the face. Some have a form that is lower by 0.2 to about 2 eV, so such a step can be far too slow. A larger ligand breaks down only by the one or two routes that a rough search with the learned potential PET-MAD found easiest, and takes H in one order. That choice matters: for one Ru precursor, adding other cycles' carbon fragments cut the growth 7 to 600 times, and the precursor's own deposition thousands of times.", "rates": "Harmonic transition-state theory, on the adsorbates' own modes less a saddle's lowest, with those under 50 cm⁻¹ raised to that, and ideal gases with their full entropy. There's no tunnelling, and equivalent paths count once. Diffusion and a molecule's landing in its adsorbed state are assumed to have no barrier. An atom joins or leaves a solid, with no barrier, as a bare adatom. On a flat face a lone one usually lies well above the solid, so the last ligand may leave more easily at a real step or island. A metal atom can also do so with one of the face's O, as at a kink, and in a further run with one halogen. Either can give etching, which may or may not be real. Where DFT's layers of a compound film's own elements, or of Al or Zn, gather into islands, atoms also pass straight between those and the solids, which can speed etching as well as growth, though a step's values are a lone adatom's. Other atoms first have to leave theirs.", "simulation": "Our own mean-field rate equations, with 15 sites a nm² and nothing fitted to measurements, ran from the clean face for up to 100 cycles. Residues can go on building up for thousands, so even a growth that isn't marked as still changing may later fall, or stop. By-products never return, one with a metal, Si or B but no C or H leaves no faster than its vapour pressure in that functional allows (where it isn't also a reactant, and the calculated solids and 100 Pa of O2 can make it up; RPBE's is often many powers of ten above the others', and can give false etching), and the face keeps its structure. In a cycle, residues stay on top and block the face, and a solid that their chemical potentials favour is only noted. The precursor was also run by itself, on the steps that all its cycles on this face share, and once more with its metal's carbides, nitrides, oxides and phosphides free to grow and one atomic layer of the film within reach. Any carbon of its own can also become graphite, with no barrier, in a third such run, and in no other. In those three its own O, and its N except on a nitride, are crowded as its other fragments are. No other solid has a surface of its own, so the model can miss the growth of an oxide that ends a real window. The cycles ended sooner only where they repeated exactly, or were very slow to integrate. Any others are marked as still changing if their deposit varied by over 5% plus 0.005 atoms a nm² in the last 30, unless they swing. A swing's mean can depend on the time steps. The metal and each calculated compound of the film's two elements can grow, with no barrier to nucleation or to mixing, though a bare metal atom reaches a compound only through its pure solid, and one atomic layer of the earlier film can react in each cycle, or in the whole of a reactant's run by itself. Many windows rest on that depth. Si or B that nothing takes up stays adsorbed, so its dose limits itself by assumption. Bare foreign adatoms that are under 1e-20 a site name no solid, unless the face also holds islands of them, or bare carbon chains.", "crowding": "A fragment's binding weakens as in DFT's layers of it, or of one with the same two or more atoms other than H, and steeply beyond the densest, which a small cell can make too sharp for a large ligand. Any other, and NH3, is raised by the layer's spreading pressure times its van der Waals footprint, and if it's volatile by at most its binding. Any attraction in DFT's layers is left out, unless single atoms gather into islands. A gas with a calculated vapour pressure counts as volatile above 1e-4 Pa, a sharp switch that can itself start or stop the growth. Only this cycle's own layers lend their curves, so another cycle on this face may crowd the same fragment differently. A molecule that may lie on top of the layer takes almost no room, so one that evaporates slowly can pile up past a layer. A metal complex's saddle is raised as its reactants are, and any other by the mean of its two sides. There are no hydrogen bonds between unlike species, so NH3 and H2O are hindered too much. In 5678 of our rev-vdW-DF2 calculations of a fragment or a saddle in a layer of another, made after this rule was chosen, the mean rise was 0.52 eV, and 0.80 eV by this rule, whose mean error was 0.50 eV (77% of the rises' mean size). 40% of those layers were of O, CO, Cl or F, and 75% on pure metals. A full layer can jam, since a step's products need their whole size in it, which can give a false lack of growth. Growth can be very sensitive to those sizes: making one residue 7% smaller cut one cycle's a hundredfold, and giving fragments that differ only in H their own sizes, in place of one, moved some onsets by over 200 K, in several functionals alike. The model also assumes that H crowds only H, that bare metal atoms crowd only each other, that a co-reactant's own O, N, halogen, Si, B, Al or Zn species crowd only each other (but for O beside a halide or oxide precursor), and that all the rest crowd each other. In DFT's layers those groups do crowd each other. The assumption stands in for a real layer's defects and for reactions on top of it, so the groups' amounts can add up to more than a real face holds. One further run has a single group. Where a layer was calculated in two cells, and its lone fragment binds more strongly in the wider one than in the narrower, that gain is left out, as is any smaller repulsion."}, "checks_against_measurements": ["This model missed our pass mark against published processes (70% of each outcome right, and temperatures within 50 K, better than guessing their median and 75% in order). So did an earlier version, whose cases guided its changes. It ran at its own doses, on flat faces, and is fitted to no case, but wasn't built blind to any. Growth counted, self-limited or not, at any temperature that the paper tried, unless one foreign solid stayed favoured. The figures are rev-vdW-DF2's. Its new cases are too few for a pass. Of 6 processes that grew the metal, it grew it in 3, but all of those are just old cases with one more dose. In 6 that grew an oxide or a nitride, it grew no metal, but nothing else either. For 7 precursors, its temperatures of decomposition were a mean 219 K from the published ones (42% of the absolute temperature; +162 K with its sign), or 120 K (23%; +40 K) if their carbon can become graphite, against 85 K for guessing their median. Many of the published ones are only upper bounds, and one is disputed. On the old cases, which are no test of the changes, it grew the metal in 19 of the 24 that did (RPBE in 4, and rev-vdW-DF2 in 2 if every adsorbate crowds every other), and wrongly in 3 of the 11 that didn't. It was off by 78 K (16%; +58 K) in 18 lowest reported temperatures of growth, against 47 K for guessing, and by 267 K (50%; +255 K) in 8 of decomposition, or 126 K (24%; +37 K) with graphite, against 86 K. Temperatures outside 50 to 650 °C count as those ends, and without graphite 9 of the 15 precursors didn't decompose below 650 °C. Most of the processes that grew the metal burn the ligands of Ru, Rh or Ir, and none confirms the model's growth from a chloride, or of a silicide or an aluminide.", "Against the tabulated enthalpies of 26 whole reactions of 12 precursors (halides, carbonyls and RuO₄), for each molecule of precursor, the mean absolute error was 1.57 eV (47% of the mean size) in rev-vdW-DF2, 1.59 (47%) in r²SCAN+rVV10, 1.94 (57%) in optB88-vdW and 1.76 (52%) in RPBE. Every one was too far uphill in every method, so the methods' spread doesn't show this error. VASP repeated three of them in all but RPBE, and was a further 0.05 to 0.36 eV uphill (2% to 13% of the error). In rev-vdW-DF2, 93 differences between them of over 0.3 eV (5.1 on average) were 15% off, and 95% had the right sign. So rev-vdW-DF2 missed our pass mark (0.5 eV and 15%). For 3 that burn two precursors' ligands, the mean absolute error was 5.53 eV (8.9% of the mean size) in rev-vdW-DF2, 4.46 (7.1%) in r²SCAN+rVV10, 5.67 (9.1%) in optB88-vdW and 4.88 (7.8%) in RPBE. So rev-vdW-DF2 missed our pass mark (the same).", "Against 15 barriers of small molecules on Ru, Rh, Ir and NiAl, derived from measurements (three are those of functionals that match molecular beams, one of them RPBE), the mean absolute error was 0.41 eV (46% of the mean size) in rev-vdW-DF2, 0.50 (55%) in r²SCAN+rVV10, 0.35 (39%) in optB88-vdW and 0.16 (18%) in RPBE. On average rev-vdW-DF2 put the 7 from the gas 0.56 eV (77%) too low, the 5 splittings on the surface 0.29 eV (31%) too low and the 3 recombinations 0.28 eV (22%) too high. In rev-vdW-DF2, 29 differences between them of over 0.2 eV (0.87 on average) were 58% off, and 86% had the right sign. So rev-vdW-DF2 missed our pass mark (0.2 eV and 25%, with differences under 50% off and 85% right in sign). RPBE met it. Trends between faces are barely tested. No measured case had a halogen, a precursor or a large ligand, or was on Mo or a silicide.", "Against 9 binding energies of H, O and small molecules on Ru, Rh and Ir, derived from measurements, the mean absolute error was 0.33 eV (29% of the mean size) in rev-vdW-DF2, 0.49 (43%) in r²SCAN+rVV10, 0.33 (29%) in optB88-vdW and 0.29 (25%) in RPBE. In rev-vdW-DF2, all of them were too strong. RPBE's error is mostly that of NH₃ and two alkanes, which it binds too weakly or not at all. In rev-vdW-DF2, 7 differences between them of over 0.2 eV (0.61 on average) were 25% off, and 100% had the right sign. So rev-vdW-DF2 missed our pass mark (0.2 eV and 25%, with differences under 50% off and 85% right in sign). Trends between faces are barely tested. No measured case had a halogen, a precursor or a large ligand, or was on Mo or a compound."], "this_network": {"fragments": 77, "steps": {"with a saddle": 109, "with no saddle on their lowest proposed path": 1, "with an estimated top": 3, "dropped, since a fragment of theirs falls apart by itself": 1}, "layers": 15}, "how_steps_are_given": "Each functional's list is the reaction energy and the barrier (electronic, in eV), and log10 of the rate constant per second at 200, 300 and 400 °C. All are for the bare face, and count from reactants that lie apart, so crowding changes them. A rate is the constant times each reactant's coverage, and a landing's is for one site at its dose's pressure. The bonds and the prefactor are rev-vdW-DF2's, and the prefactor goes with the electronic barrier at 300 °C. The lists of fastest steps rank only scissions, chosen transfers and desorption, and not additions or most other reverse steps, which may be faster.", "cycle": {"simulation": "rev-vdW-DF2's at 400 °C", "outcome": "no growth of NiSi, with solid C favoured", "route": "A closed route for one unit of film, which doesn't run at any useful rate. It's pieced together from the commonest steps in any of that simulation's cycles, with a preference for taking up a co-reactant and for ordinary by-products. It builds more of a large ligand than it takes up, by running that ligand's breakdown backwards. That is unlikely to be real, as the listed steps can make few other large molecules.", "net": {"reaction": "Ni(CH2CHCH2)Cp(g) + 2 SiH3Cl(g) → NiSi(s) + 8/5 CpH(g) + SiCl2(g) + 16/5 H2(g)", "electronic energy, and free energy at 200, 300 and 400 °C with each gas at 1 bar, in eV": {"rev-vdW-DF2": [-0.11, -1.9, -2.23, -2.56], "r²SCAN+rVV10": [0.43, -1.37, -1.7, -2.03], "optB88-vdW": [0.05, -1.75, -2.08, -2.41], "RPBE": [0.12, -1.68, -2.01, -2.34]}, "agreement": "The functionals agree on the sign at 300 °C, where they differ by up to 0.53 eV, or 26% of its mean size.", "by_other_methods": {"about": "Enthalpy at 298 K, partly from measurement. The gases and the solid's free atoms are in each method, in Gaussians, with rev-vdW-DF2's vibrations. The atoms condense by their elements' measured enthalpies of sublimation (CRC Handbook, 2000), and a compound forms from its elements in rev-vdW-DF2. It has no spin–orbit coupling, whose lowering of a heavy atom would put deposition further downhill. No rate or simulation uses it. Against the tabulated enthalpies of 12 reductions of gaseous halides and oxides by H₂, the mean absolute error was 0.46 eV (20% of the mean size) in ωB97M-V, 0.55 (23%) in ωB97M(2) and 0.35 (15%) in CCSD(T). So ωB97M-V missed our pass mark (0.5 eV and 15%). On the 26 reactions by which the slabs' methods were checked, the mean absolute error was 0.72 eV (21% of the mean size) in ωB97M-V, 0.85 (25%) in ωB97M(2) and 0.32 (9.4%) in CCSD(T). On the 3 that burn ligands, the mean absolute error was 1.68 eV (2.7% of the mean size) in ωB97M-V, 1.68 (2.7%) in ωB97M(2) and 0.32 (2.1%) in CCSD(T) (on the 1 that gave a value). No scored case had Rh or Ir. The double hybrid ωB97M(2) can break down on Ni and Co complexes: it gives 4.0 eV for Ni(CO)4 → Ni + 4 CO, over twice CCSD(T)'s 1.9. No scored case had Co.", "enthalpy_at_25_°C_eV": {"CCSD(T)": 0.33, "ωB97M-V": -0.69, "ωB97M(2)": 1.35}}}, "doses": [{"dose": "Ni(CH2CHCH2)Cp", "sum": "Ni(CH2CHCH2)Cp(g) + Si* → NiSi(s) + 8/5 CpH(g) + 1/5 H2(g)", "steps": [{"step": "Ni(CH2CHCH2)Cp(g) → Ni(CH2CHCH2)(Cp)*", "rev-vdW-DF2": [-1.93, 0.0, 3.8, 3.8, 3.7], "r²SCAN+rVV10": [-2.15, 0.0, 3.8, 3.8, 3.7], "optB88-vdW": [-2.04, 0.0, 3.8, 3.8, 3.7], "RPBE": [-0.57, 0.0, 3.7, 2.8, 2.3]}, {"step": "Ni(CH2CHCH2)(Cp)* → Ni(Cp)* + CH2CHCH2*", "rev-vdW-DF2": [-2.65, 8.7, 9.6, 10.2], "r²SCAN+rVV10": [-2.92, 0.49, 8.6, 9.5, 10.2], "optB88-vdW": [-2.53, 8.7, 9.6, 10.2], "RPBE": [-2.44, 0.43, 9.2, 10.0, 10.6], "bonds_at_the_saddle": "Ni–C 2.86 Å", "log10_prefactor": 13.9}, {"step": "Ni(Cp)* → Ni* + (Cp)*", "rev-vdW-DF2": [-0.29, 1.06, 1.6, 3.6, 4.9], "r²SCAN+rVV10": [-0.38, 1.1, 1.3, 3.3, 4.7], "optB88-vdW": [-0.23, 1.04, 1.9, 3.8, 5.2], "RPBE": [-0.02, 1.24, -0.3, 2.0, 3.6], "bonds_at_the_saddle": "Ni–C 2.95 Å", "log10_prefactor": 12.9}, {"step": "CH2CHCH2* → CH2CHCH* + H*", "rev-vdW-DF2": [0.37, 1.31, 1.2, 3.3, 4.8], "r²SCAN+rVV10": [0.28, 1.34, 0.8, 3.0, 4.6], "optB88-vdW": [0.37, 1.38, 0.4, 2.6, 4.2], "RPBE": [0.34, 1.39, 0.3, 2.6, 4.2], "bonds_at_the_saddle": "C–H 1.76 Å", "log10_prefactor": 14.8}, {"step": "CH2CHCH* → CHCHCH* + H*", "rev-vdW-DF2": [-0.31, 0.84, 5.8, 7.1, 8.0], "r²SCAN+rVV10": [-0.37, 0.89, 5.2, 6.6, 7.6], "optB88-vdW": [-0.37, 0.87, 5.4, 6.8, 7.7], "RPBE": [-0.31, 0.9, 5.1, 6.5, 7.5], "bonds_at_the_saddle": "C–H 1.58 Å", "log10_prefactor": 14.4}, {"step": "CHCHCH* → C2H2* + CH*", "times": "2/5", "rev-vdW-DF2": [0.18, 1.6, -3.5, -0.6, 1.4], "r²SCAN+rVV10": [0.06, 1.6, -3.4, -0.6, 1.4], "optB88-vdW": [0.27, 1.67, -4.2, -1.2, 0.9], "RPBE": [0.25, 1.78, -5.3, -2.2, 0.1], "bonds_at_the_saddle": "C–C 2.24 Å", "log10_prefactor": 13.5}, {"step": "2 CH* → C2H2*", "times": "1/5", "rev-vdW-DF2": [-0.19, 1.48, -3.1, -0.3, 1.6], "r²SCAN+rVV10": [-0.15, 1.59, -4.2, -1.2, 0.9], "optB88-vdW": [-0.2, 1.5, -3.3, -0.5, 1.5], "RPBE": [-0.3, 1.45, -2.7, 0.0, 1.9], "bonds_at_the_saddle": "C–C 2.11 Å", "log10_prefactor": 12.7}, {"step": "CHCHCH* + C2H2* → CHCHCHCHCH*", "times": "3/5", "rev-vdW-DF2": [0.59, 1.48, -2.8, -0.1, 1.8], "r²SCAN+rVV10": [0.75, 1.67, -4.8, -1.7, 0.4], "optB88-vdW": [0.62, 1.49, -2.9, -0.2, 1.8], "RPBE": [0.76, 1.67, -4.8, -1.7, 0.4], "bonds_at_the_saddle": "C–C 2.11 Å", "log10_prefactor": 12.9}, {"step": "CHCHCHCHCH* → (Cp)*", "times": "3/5", "rev-vdW-DF2": [-0.45, 1.17, 0.9, 3.0, 4.5], "r²SCAN+rVV10": [-0.36, 1.28, -0.3, 2.0, 3.7], "optB88-vdW": [-0.39, 1.25, 0.0, 2.3, 3.9], "RPBE": [-0.47, 1.2, 0.5, 2.7, 4.3], "bonds_at_the_saddle": "C–C 2.28 Å", "log10_prefactor": 13.3}, {"step": "(Cp)* + H* → CpH*", "times": "8/5", "rev-vdW-DF2": [0.35, 1.22, 0.4, 2.6, 4.1], "r²SCAN+rVV10": [0.45, 1.38, -1.3, 1.2, 3.0], "optB88-vdW": [0.37, 1.24, 0.2, 2.4, 4.0], "RPBE": [0.32, 1.19, 0.7, 2.9, 4.4], "bonds_at_the_saddle": "C–H 1.46 Å", "log10_prefactor": 13.3}, {"step": "CpH* → CpH(g)", "times": "8/5", "rev-vdW-DF2": [1.98, 1.98, -1.5, 2.1, 4.6], "r²SCAN+rVV10": [2.3, 2.3, -4.9, -0.7, 2.2], "optB88-vdW": [1.89, 1.89, -0.5, 2.9, 5.2], "RPBE": [0.78, 0.78, 11.3, 12.7, 13.1], "log10_prefactor": 19.5}, {"step": "2 H* → H2*", "times": "1/5", "rev-vdW-DF2": [1.15, 1.33, -0.4, 2.0, 3.7], "r²SCAN+rVV10": [1.43, 1.52, -2.3, 0.4, 2.3], "optB88-vdW": [1.15, 1.39, -1.0, 1.5, 3.2], "RPBE": [1.08, 1.35, -0.6, 1.8, 3.5], "bonds_at_the_saddle": "H–H 0.88 Å", "log10_prefactor": 13.7}, {"step": "H2* → H2(g)", "times": "1/5", "rev-vdW-DF2": [0.07, 0.07, 10.9, 10.9, 10.8], "r²SCAN+rVV10": [0.06, 0.06, 11.0, 11.0, 10.9], "optB88-vdW": [0.08, 0.08, 10.7, 10.7, 10.7], "RPBE": [-0.02, 0.0, 11.8, 11.6, 11.4], "log10_prefactor": 11.5}, {"step": "Ni* → Ni(s)", "reaction_energy_eV": {"rev-vdW-DF2": 0.51, "r²SCAN+rVV10": 0.51, "optB88-vdW": 0.49, "RPBE": 0.59}}, {"step": "Ni(s) + Si* → NiSi(s)", "reaction_energy_eV": {"rev-vdW-DF2": -0.52, "r²SCAN+rVV10": -0.36, "optB88-vdW": -0.51, "RPBE": -0.45}}]}, {"dose": "SiH3Cl", "sum": "2 SiH3Cl(g) → SiCl2(g) + 3 H2(g) + Si*", "steps": [{"step": "SiH3Cl(g) → SiH3Cl*", "times": "2", "rev-vdW-DF2": [-0.35, 0.0, 5.0, 5.0, 4.9], "r²SCAN+rVV10": [-0.37, 0.0, 5.0, 5.0, 4.9], "optB88-vdW": [-0.41, 0.0, 5.0, 5.0, 4.9], "RPBE": [0.18, 0.18, 0.7, 1.3, 1.7]}, {"step": "SiH3Cl* → SiH2Cl* + H*", "times": "2", "rev-vdW-DF2": [-1.26, 0.17, 9.8, 10.1, 10.3], "r²SCAN+rVV10": [-1.47, 0.14, 10.2, 10.4, 10.6], "optB88-vdW": [-1.24, 0.22, 9.2, 9.6, 9.9], "RPBE": [-1.21, 0.27, 8.8, 9.3, 9.6], "bonds_at_the_saddle": "Si–H 1.50 Å", "log10_prefactor": 11.6}, {"step": "SiH2Cl* → SiHCl* + H*", "times": "2", "rev-vdW-DF2": [-0.5, 0.47, 8.2, 9.0, 9.5], "r²SCAN+rVV10": [-0.61, 0.36, 9.3, 9.9, 10.3], "optB88-vdW": [-0.44, 0.6, 6.7, 7.8, 8.5], "RPBE": [-0.53, 0.51, 7.7, 8.6, 9.2], "bonds_at_the_saddle": "Si–H 2.12 Å", "log10_prefactor": 13.1}, {"step": "SiHCl* → SiCl* + H*", "times": "2", "rev-vdW-DF2": [-0.83, 0.28, 9.7, 10.2, 10.5], "r²SCAN+rVV10": [-1.05, 0.26, 9.9, 10.3, 10.7], "optB88-vdW": [-0.73, 0.32, 9.2, 9.8, 10.2], "RPBE": [-0.76, 0.37, 8.7, 9.4, 9.8], "bonds_at_the_saddle": "Si–H 1.50 Å", "log10_prefactor": 12.6}, {"step": "SiCl* → Cl* + Si*", "rev-vdW-DF2": [-0.37, 0.65, 5.4, 6.6, 7.4], "r²SCAN+rVV10": [-0.43, 0.63, 5.6, 6.8, 7.6], "optB88-vdW": [-0.37, 0.72, 4.6, 5.9, 6.9], "RPBE": [-0.32, 0.76, 4.2, 5.6, 6.6], "bonds_at_the_saddle": "Si–Cl 2.78 Å", "log10_prefactor": 12.3}, {"step": "SiCl* + Cl* → SiCl2*", "rev-vdW-DF2": [0.84, 1.19, -0.3, 1.9, 3.4], "r²SCAN+rVV10": [1.06, 1.4, -2.5, 0.1, 1.9], "optB88-vdW": [0.74, 1.2, -0.4, 1.8, 3.4], "RPBE": [0.78, 1.32, -1.7, 0.7, 2.4], "bonds_at_the_saddle": "Cl–Si 2.42 Å", "log10_prefactor": 12.3}, {"step": "SiCl2* → SiCl2(g)", "rev-vdW-DF2": [2.4, 2.4, -7.6, -3.3, -0.4], "r²SCAN+rVV10": [2.8, 2.8, -11.8, -6.9, -3.4], "optB88-vdW": [2.39, 2.39, -7.5, -3.3, -0.3], "RPBE": [1.79, 1.79, -1.1, 2.0, 4.2], "log10_prefactor": 17.7}, {"step": "2 H* → H2*", "times": "3", "values": "as above"}, {"step": "H2* → H2(g)", "times": "3", "values": "as above"}]}]}, "competing_reactions": {"fastest_steps_of_each_reactant_and_ligand": {"Ni(CH2CHCH2)(Cp)*": [{"step": "Ni(CH2CHCH2)(Cp)* → Ni(CH2CHCH2)* + (Cp)*", "note": "Its top is the highest of several saddles.", "rev-vdW-DF2": [-2.33, 0.38, 9.3, 10.0, 10.4], "r²SCAN+rVV10": [-2.57, 0.4, 9.1, 9.8, 10.3], "optB88-vdW": [-2.19, 0.41, 9.0, 9.7, 10.2], "RPBE": [-1.96, 0.43, 8.7, 9.5, 10.1], "bonds_at_the_saddle": "Ni–C 2.12 Å", "log10_prefactor": 13.3}, {"step": "Ni(CH2CHCH2)(Cp)* → Ni(Cp)* + CH2CHCH2*", "values": "as above"}, {"step": "Ni(CH2CHCH2)(Cp)* → Ni(cyclo[CCHCHCHCH])(CH2CHCH2)* + H*", "note": "Its top is the highest of several saddles.", "rev-vdW-DF2": [-1.34, 3.3, 5.0, 6.2], "r²SCAN+rVV10": [-1.47, 1.18, 2.2, 4.1, 5.4], "optB88-vdW": [-1.35, 1.17, 2.2, 4.1, 5.4], "RPBE": [-1.29, 1.25, 1.3, 3.4, 4.8], "bonds_at_the_saddle": "C–H 1.36 Å", "log10_prefactor": 14.4}, {"step": "Ni(CH2CHCH2)(Cp)* → Ni(CH2CHCH2)Cp(g)", "rev-vdW-DF2": [1.93, 1.93, -1.3, 2.1, 4.5], "r²SCAN+rVV10": [2.15, 2.15, -3.7, 0.1, 2.8], "optB88-vdW": [2.04, 2.04, -2.5, 1.1, 3.6], "RPBE": [0.57, 0.57, 13.0, 13.1, 13.1], "log10_prefactor": 19.0}], "SiH3Cl*": [{"step": "SiH3Cl* → SiH3Cl(g)", "rev-vdW-DF2": [0.35, 0.35, 11.6, 12.1, 12.4], "r²SCAN+rVV10": [0.37, 0.37, 11.5, 12.0, 12.3], "optB88-vdW": [0.41, 0.41, 11.0, 11.6, 11.9], "RPBE": [-0.18, 0.0, 13.0, 13.1, 13.1], "log10_prefactor": 15.2}, {"step": "SiH3Cl* → SiH2Cl* + H*", "values": "as above"}, {"step": "SiH3Cl* → SiH3* + Cl*", "rev-vdW-DF2": [-1.33, 6.8, 7.7, 8.3], "r²SCAN+rVV10": [-1.53, 0.44, 7.2, 8.0, 8.6], "optB88-vdW": [-1.3, 0.55, 6.1, 7.1, 7.8], "RPBE": [-1.27, 0.61, 5.5, 6.6, 7.4], "bonds_at_the_saddle": "Si–Cl 2.31 Å", "log10_prefactor": 11.9}], "CH2CHCH2*": [{"step": "CH2CHCH2* → CH2CHCH* + H*", "values": "as above"}], "(Cp)*": [{"step": "(Cp)* → cyclo[CCHCHCHCH]* + H*", "rev-vdW-DF2": [0.35, 1.64, -2.6, 0.2, 2.2], "r²SCAN+rVV10": [0.31, 1.68, -3.1, -0.1, 1.9], "optB88-vdW": [0.28, 1.65, -2.8, 0.1, 2.1], "RPBE": [0.14, 1.78, -4.1, -1.0, 1.1], "bonds_at_the_saddle": "C–H 1.87 Å", "log10_prefactor": 14.6}, {"step": "(Cp)* → CHCHCHCHCH*", "rev-vdW-DF2": [0.45, 1.62, -3.4, -0.5, 1.6], "r²SCAN+rVV10": [0.36, 1.63, -3.6, -0.6, 1.5], "optB88-vdW": [0.39, 1.65, -3.7, -0.7, 1.4], "RPBE": [0.47, 1.68, -4.0, -1.0, 1.1], "bonds_at_the_saddle": "C–C 2.28 Å", "log10_prefactor": 13.8}]}, "the_precursor_alone": {"about": "One dose and purge of the precursor on the clean face at 400 °C, in rev-vdW-DF2's simulation.", "gases_given_off_less_taken_up_per_nm2": {"H2(g)": 6.4, "Ni(CH2CHCH2)Cp(g)": -5.2, "CpH(g)": 3.0, "C2H2(g)": 0.67, "CH3CHCH2(g)": 0.0056}, "left_on_each_nm2": {"Ni*": 2.6, "cyclo[CCCHCHCH]*": 2.6, "cyclo[CH(Si)CHCHCHCH]*": 2.5}, "one_of_its_routes": "Ni(CH2CHCH2)Cp(g) → Ni* + 8/5 CpH(g) + 1/5 H2(g)", "steps": [{"step": "Ni(CH2CHCH2)Cp(g) → Ni(CH2CHCH2)(Cp)*", "values": "as above"}, {"step": "Ni(CH2CHCH2)(Cp)* → Ni(CH2CHCH2)* + (Cp)*", "values": "as above"}, {"step": "Ni(CH2CHCH2)* → Ni* + CH2CHCH2*", "rev-vdW-DF2": [-0.61, 0.9, 2.8, 4.4, 5.6], "r²SCAN+rVV10": [-0.73, 0.92, 2.5, 4.3, 5.5], "optB88-vdW": [-0.56, 0.96, 2.1, 3.9, 5.2], "RPBE": [-0.5, 1.05, 1.2, 3.1, 4.5], "bonds_at_the_saddle": "Ni–C 3.09 Å", "log10_prefactor": 12.3}, {"step": "CH2CHCH2* → CH2CHCH* + H*", "values": "as above"}, {"step": "CH2CHCH* → CHCHCH* + H*", "values": "as above"}, {"step": "CHCHCH* → C2H2* + CH*", "times": "2/5", "values": "as above"}, {"step": "2 CH* → C2H2*", "times": "1/5", "values": "as above"}, {"step": "CHCHCH* + C2H2* → CHCHCHCHCH*", "times": "3/5", "values": "as above"}, {"step": "CHCHCHCHCH* → (Cp)*", "times": "3/5", "values": "as above"}, {"step": "(Cp)* + H* → CpH*", "times": "8/5", "values": "as above"}, {"step": "CpH* → CpH(g)", "times": "8/5", "values": "as above"}, {"step": "2 H* → H2*", "times": "1/5", "values": "as above"}, {"step": "H2* → H2(g)", "times": "1/5", "values": "as above"}]}, "by_thermodynamics": {"about": "Each reactant's most favourable overall reaction by itself or with the film, whatever its rate, among the calculated solids and this network's gases, by rev-vdW-DF2's free energy at 300 °C.", "Ni(CH2CHCH2)Cp": {"reaction": "17 NiSi(s) + Ni(CH2CHCH2)Cp(g) → 9 Ni2Si(s) + 8 SiC(s) + 5 H2(g)", "electronic energy, and free energy at 200, 300 and 400 °C with each gas at 1 bar, in eV": {"rev-vdW-DF2": [-3.74, -6.49, -6.87, -7.23], "r²SCAN+rVV10": [-4.73, -7.48, -7.86, -8.22], "optB88-vdW": [-4.34, -7.09, -7.47, -7.83], "RPBE": [-1.29, -4.03, -4.41, -4.77]}, "agreement": "The functionals agree on the sign at 300 °C, where they differ by up to 3.45 eV, or 52% of its mean size."}, "SiH3Cl": {"reaction": "3/4 NiSi(s) + SiH3Cl(g) → 3/4 NiSi2(s) + 1/4 SiCl4(g) + 3/2 H2(g)", "electronic energy, and free energy at 200, 300 and 400 °C with each gas at 1 bar, in eV": {"rev-vdW-DF2": [-0.2, -0.54, -0.6, -0.66], "r²SCAN+rVV10": [-0.25, -0.59, -0.65, -0.71], "optB88-vdW": [-0.09, -0.43, -0.49, -0.55], "RPBE": [-0.02, -0.36, -0.42]}}}, "decomposition_in_the_gas": {"method": "Single points in Gaussian bases in our DFT code, on PBE0-D3(BJ) structures, for the single steps that a search with the learned potential OrbMol-v2 found likeliest. Saddles have transition-state theory's rates, and bonds that break without one a ceiling, from rejoining at every collision. The rates are for 10 Pa of the vapour in 100 Pa of N2, and are forward ones alone, so less is lost where the products rejoin. Surfaces, chains and routes of several steps aren't counted, and can be far faster. Against 5 measured rates of silanes' and aluminium alkyls' eliminations at high pressure, the rates were off by a mean factor of 18.1 in ωB97M-V, 19.8 in PBE0-D3(BJ) and 86.0 in r²SCAN-D4. As free-energy barriers, in ωB97M-V, 8 differences between them of over 0.2 eV (0.68 on average) were 29% off, and 100% had the right sign. So ωB97M-V missed our pass mark (tenfold, with differences under 50% off and 85% right in sign). No transition metal's rate was checked, nor the slowing at low pressure. These rates aren't in the simulation.", "Ni(CH2CHCH2)Cp": {"fastest_at_400_°C": "Ni(CH2CHCH2)Cp → NiHCp + CH2CCH2", "doubts": ["Some of these results are doubtful; see the notes after them."], "log10 of a ceiling on the calculated channels' forward rate per second at 200, 300 and 400 °C": {"ωB97M-V": [-7.3, -2.6, 0.7], "PBE0-D3(BJ)": [-8.6, -3.6, -0.2], "r²SCAN-D4": [-12.4, -6.8, -2.9], "ωB97M(2)": [-23.1, -15.6, -10.4], "CCSD(T)": [-15.0, -8.9, -4.7]}, "notes_on_the_results": {"doubts": ["The fastest channel, Ni(CH2CHCH2)Cp → NiHCp + CH2CCH2, needs a change of spin, so its real rate may be lower by many powers of ten.", "ωB97M-V's energy of Ni(CH2CHCH2)Cp → NiHCp + CH2CCH2 is 70 kJ/mol below CCSD(T)'s 337 (both electronic), so the main value is unsure.", "The energy of Ni(CH2CHCH2)Cp → NiHCp + CH2CCH2 by ωB97M(2) lies 97 kJ/mol outside the other functionals' 267 to 313 (all electronic). Either side may be wrong."]}}, "SiH3Cl": {"fastest_at_400_°C": "SiH3Cl → SiHCl + H2", "log10 of the calculated channels' forward rate per second at 200, 300 and 400 °C": {"ωB97M-V": [-16.1, -11.2, -7.7], "PBE0-D3(BJ)": [-14.9, -10.2, -6.9], "r²SCAN-D4": [-14.4, -9.8, -6.6], "ωB97M(2)": [-17.2, -12.1, -8.5], "CCSD(T)": [-16.5, -11.5, -8.0]}}}}, "simulated_growth": {"about": "Simulated every 25 °C. Growth is the metal's atoms a nm² in the last cycle, and counts from 0.15. It's unlimited, as in chemical vapour deposition, if it's over 30 or if a dose of the precursor by itself still deposits over a quarter as much after 200 to 1,900 s of it, on the shared steps, which lack any traps or routes that this cycle's add. That deposit may then still be changing, by tenfold or more. What one reactant deposits otherwise is named at about that share, and etching is a net loss of the metal. Such rates assume an endless supply of gas. Self-limited growth needn't be saturated, since the cycle may clear the residues that stop a reactant by itself. A window is where growth is self-limited, the metal's share of the deposit is within 9 at.% of the film's, the precursor doesn't go on depositing with its residues, and no foreign solid is named. One is named only if it's favoured at the end of every dose (in unlimited growth, of the precursor's), among the elements and the incomplete set of compounds, nearly all binary, that were calculated. The face also has to hold over one atom a nm² of each of its foreign elements, even if only in whole ligands, so a solid may be favoured within a window too. Of several, the one that gains most for each of its atoms is named, though another may be more stable. All four functionals put every checked deposition from a halide, a carbonyl or RuO4 too far uphill, by about half of its enthalpy's mean size, so a lack of growth, or etching, may be false even where they agree.", "doubt": "The precursor's carbon has no sink in the model's main runs, so any that stays shuts the face, and limits the growth by assumption. A lack of deposition by the precursor alone, or a window's upper end, is therefore no sign that it's stable. In the other limit, if its carbon can also become graphite with no barrier, which may be too easy, the precursor alone still stops up to 650 °C in rev-vdW-DF2. Other residues, or fragments that don't reach bare C, can still shut the face, so that is no sign of stability either.", "rev-vdW-DF2": {"outcomes": {"50 °C": "no growth of NiSi", "75 to 400 °C": "no growth of NiSi, with solid C favoured", "425 to 650 °C": "no growth of NiSi, with solid SiC favoured"}, "°C": [100, 150, 200, 250, 300, 350, 400], "Ni in a cycle": [0, 0, 0.015, 0.13, 0.0076, 0.0094, 0], "Si in a cycle": [0, 0, 0.028, 0.099, 0.017, 0.019, 0], "Ni from the precursor alone, with no sink for its carbon": [0.0077, 0, 0, 0.022, 0.0076, 0, 0], "Ni from the precursor alone, if its residues can form solids, and its carbon graphite, with no barrier": [0.0077, 0, 0, 0.023, 0.0079, 0.0091, 0], "still_changing_in_the_last_cycle": "200, 250 to 300 and 375 °C", "earlier_cycles_that_did_grow_where_the_last_doesn't,_if_ten_or_more": {"250 °C": 70, "275 °C": 26, "300 °C": 10}, "C left in broken ligands by its first dose": [13, 19, 21, 22, 19, 19, 26], "at_400_°C_where_the_cycles_give_no_growth": {"left_on_each_nm2": {"Si*": 13, "cyclo[CCCHCHCH]*": 3.9}}}, "r²SCAN+rVV10": {"outcomes": {"50 °C": "no growth of NiSi", "75 to 500 °C": "no growth of NiSi, with solid C favoured", "525 to 650 °C": "no growth of NiSi, with solid SiC favoured"}, "°C": [100, 150, 200, 250, 300, 350, 400], "Ni in a cycle": [0, 0, 0.011, 0.047, 0.024, 0.023, 0], "Si in a cycle": [0, 0, 0, 0.023, 0.02, 0.069, 0], "Ni from the precursor alone, with no sink for its carbon": [0, 0, 0, 0.029, 0, 0, 0], "Ni from the precursor alone, if its residues can form solids, and its carbon graphite, with no barrier": [0, 0, 0, 0.029, 0, 0, 0], "still_changing_in_the_last_cycle": "225 to 250, 325 and 375 °C", "earlier_cycles_that_did_grow_where_the_last_doesn't,_if_ten_or_more": {"250 °C": 25, "275 °C": 14}, "C left in broken ligands by its first dose": [13, 13, 20, 21, 19, 22, 27], "at_400_°C_where_the_cycles_give_no_growth": {"left_on_each_nm2": {"cyclo[CCCHCHCH]*": 3.9, "cyclo[CH(Si)CHCHCHCH]*": 2.3, "Si*": 2.1, "SiCH2CHCH2*": 0.053}}}, "optB88-vdW": {"outcomes": {"50 °C": "no growth of NiSi", "75 to 375 °C": "no growth of NiSi, with solid C favoured", "400 to 650 °C": "no growth of NiSi, with solid SiC favoured"}, "°C": [100, 150, 200, 250, 300, 350, 400], "Ni in a cycle": [0, 0, 0.02, 0.15, 0.021, 0, 0], "Si in a cycle": [0, 0.0062, 0.015, 0.13, 0.044, 0, 0], "Ni from the precursor alone, with no sink for its carbon": [0, 0, 0, 0.0076, 0.01, 0, 0], "Ni from the precursor alone, if its residues can form solids, and its carbon graphite, with no barrier": [0, 0, 0, 0.0074, 0, 0, 0], "still_changing_in_the_last_cycle": "200, 275 to 300 and 350 °C", "earlier_cycles_that_did_grow_where_the_last_doesn't,_if_ten_or_more": {"250 °C": 90, "275 °C": 91, "300 °C": 19}, "C left in broken ligands by its first dose": [13, 16, 21, 21, 20, 18, 25], "at_400_°C_where_the_cycles_give_no_growth": {"left_on_each_nm2": {"Si*": 13, "cyclo[CCCHCHCH]*": 3.9}, "most_limiting_step": "Ni(CH2CHCH2)(Cp)* → Ni(Cp)* + CH2CHCH2*, in the dose and purge of Ni(CH2CHCH2)Cp. Its barrier on the bare face is 0.48 eV. Made ten times faster both ways, it raises the growth a few cycles later from 1.2e-08 to 2.6e-08, the most of 26 tried that pile up no residue. Over the last 20 of 200 more cycles the mean growth is 2.6e-08 with that haste, and 1.2e-08 without."}}, "RPBE": {"outcomes": {"50 to 100 °C": "no growth of NiSi", "125 to 650 °C": "no growth of NiSi, with solid C favoured"}, "°C": [100, 150, 200, 250, 300, 350, 400], "Ni in a cycle": [0, 0, 0, 0, 0.045, 0, 0], "Si in a cycle": [0, 0, 0, 0, 0.023, 0, 0.012], "Ni from the precursor alone, with no sink for its carbon": [0, 0.023, 0, 0, 0.018, 0, 0], "Ni from the precursor alone, if its residues can form solids, and its carbon graphite, with no barrier": [0, 0.023, 0, 0, 0.023, 0.0068, 0], "still_changing_in_the_last_cycle": "300 to 325, 475, 525 to 575 and 625 to 650 °C", "earlier_cycles_that_did_grow_where_the_last_doesn't,_if_ten_or_more": {"325 °C": 21, "350 °C": 15, "375 °C": 10}, "C left in broken ligands by its first dose": [0.0097, 0.8, 2.6, 3.2, 4.0, 3.7, 1.9], "at_400_°C_where_the_cycles_give_no_growth": {"left_on_each_nm2": {"cyclo[CCCHCHCH]*": 2.6, "Ni*": 2.6, "Si*": 2.6}, "most_limiting_step": "None was confirmed. Making SiH3Cl* → SiH2Cl* + H* ten times faster both ways raises the growth a few cycles later from 0.00016 to 0.00078, the most of 23 tried that pile up no residue, but that gain fades. Over the last 20 of 200 more cycles the mean growth is 0.00013 with that haste, and 9.8e-05 without. No other step was followed so long."}}, "rev-vdW-DF2, if every adsorbate crowds every other": {"50 to 75 °C": "no growth of NiSi", "100 °C": "no growth of NiSi, with solid SiC favoured", "125 to 650 °C": "no growth of NiSi, with solid C favoured"}, "rev-vdW-DF2, if a metal atom can join or leave the film with one halogen, as at a kink": {"50 °C": "no growth of NiSi", "75 to 400 °C": "no growth of NiSi, with solid C favoured", "425 to 650 °C": "no growth of NiSi, with solid SiC favoured"}}, "one_simulated_cycle": {"about": "Cycle 100 of rev-vdW-DF2's simulation at 400 °C, on each nm². Only the largest amounts are given.", "doses": [{"dose": "Ni(CH2CHCH2)Cp", "gases_given_off_less_taken_up": {}, "left_after_its_purge": {"Si*": 13, "cyclo[CCCHCHCH]*": 3.9}, "change_in_solids": {}}, {"dose": "SiH3Cl", "gases_given_off_less_taken_up": {"H2(g)": 0.045, "SiH3Cl(g)": -0.031, "SiCl2(g)": 0.015}, "left_after_its_purge": {"Si*": 13, "cyclo[CCCHCHCH]*": 3.9}, "change_in_solids": {}}], "atoms_still_piling_up_in_each_cycle": {"Si": 0.016}}, "simulated_window_up_to_400_°C": {"rev-vdW-DF2": "none", "r²SCAN+rVV10": "none", "optB88-vdW": "none", "RPBE": "none", "agreement": "No functional has one.", "rev-vdW-DF2, if every adsorbate crowds every other": "none", "rev-vdW-DF2, if a metal atom can join or leave the film with one halogen, as at a kink": "none"}}